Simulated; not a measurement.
{"series": "Loss of OH2 from Zn(OH2)Z2 as a neutral molecule, in the gas", "what_changes": "the ligand Z, which stays", "about": "These values are gathered from the members' own records, and the series may have further members that aren't given here. A pair of members is compared in the methods that have both. The methods disagree on it if two put it in opposite orders, each by more than any stated margin, and it's otherwise too close to tell if one is within that margin. Signs are counted likewise. A percentage is null where the mean size is within the margin. Agreement between methods doesn't show that they're right.", "quantities": [{"quantity": "the reaction's enthalpy at 298 K, in kJ/mol", "methods_and_checks": ["Single points, in Gaussian bases, on PBE0-D3(BJ) structures, with shared vibrational and spin–orbit terms. CCSD(T) is in a triple-zeta basis, with MP2's correction to quadruple zeta. A member may never have been made. The check that follows covers only the members that are marked as within it. On 25 measured binding enthalpies of neutral ligands (mostly CO on transition metals, and amines and ethers on group 13), ωB97M-V is off by a mean of 13 kJ/mol (12%), and misses the marks that were set beforehand."], "members": [{"member": "ZnEt2(OH2) (Z = Et)", "ωB97M-V": 22.9, "PBE0-D3(BJ)": 19.6, "r²SCAN-D4": 24.4, "ωB97M(2)": 21.2, "CCSD(T)": 22.0}, {"member": "ZnCl2(OH2) (Z = Cl)", "ωB97M-V": 54.4, "PBE0-D3(BJ)": 52.6, "r²SCAN-D4": 57.6, "ωB97M(2)": 54.3, "CCSD(T)": 57.4}, {"member": "Zn(acac)2(OH2) (Z = acac, acetylacetonato)", "note": "In the lowest form found, OH2 is only loosely held, over 1.3 times the sum of the covalent radii from the centre.", "ωB97M-V": 22.2, "PBE0-D3(BJ)": 22.9, "r²SCAN-D4": 24.3, "ωB97M(2)": 22.1, "CCSD(T)": 23.1}], "agreement": {"margin": 4.0, "all methods": {"on_each_member's_sign": {"agree": 3, "disagree": 0}, "on_each_pair's_order": {"agree": 2, "disagree": 0, "too_close_to_tell": 1}}, "PBE0-D3(BJ) against ωB97M-V": {"on_each_member's_sign": {"agree": 3, "disagree": 0}, "on_each_pair's_order": {"agree": 2, "disagree": 0, "too_close_to_tell": 1}, "mean_difference": -1.47, "mean_absolute_difference_as_percent_of_the_mean_size": 5.8, "mean_absolute_difference_in_changes_between_members_as_percent_of_their_mean_size": 12.4}, "r²SCAN-D4 against ωB97M-V": {"on_each_member's_sign": {"agree": 3, "disagree": 0}, "on_each_pair's_order": {"agree": 2, "disagree": 0, "too_close_to_tell": 1}, "mean_difference": 2.27, "mean_absolute_difference_as_percent_of_the_mean_size": 6.8, "mean_absolute_difference_in_changes_between_members_as_percent_of_their_mean_size": 5.3}, "ωB97M(2) against ωB97M-V": {"on_each_member's_sign": {"agree": 3, "disagree": 0}, "on_each_pair's_order": {"agree": 2, "disagree": 0, "too_close_to_tell": 1}, "mean_difference": -0.633, "mean_absolute_difference_as_percent_of_the_mean_size": 1.9, "mean_absolute_difference_in_changes_between_members_as_percent_of_their_mean_size": 5.0}, "CCSD(T) against ωB97M-V": {"on_each_member's_sign": {"agree": 3, "disagree": 0}, "on_each_pair's_order": {"agree": 2, "disagree": 0, "too_close_to_tell": 1}, "mean_difference": 1.0, "mean_absolute_difference_as_percent_of_the_mean_size": 4.8, "mean_absolute_difference_in_changes_between_members_as_percent_of_their_mean_size": 12.1}}}, {"quantity": "the length of the bond that breaks, in Å", "methods_and_checks": ["Relaxed in PBE0-D3(BJ), in the DFT code. On 33 measured gas-phase bond lengths, PBE0-D3(BJ) is off by a mean of 0.009 Å (0.5%), and passes the marks that were set beforehand."], "members": [{"member": "ZnEt2(OH2) (Z = Et)", "PBE0-D3(BJ)": 2.428}, {"member": "ZnCl2(OH2) (Z = Cl)", "PBE0-D3(BJ)": 2.136}]}]}